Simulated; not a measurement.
{"formula": "Cd4ZnO5", "space_group": "R3m", "property": "spin–orbit splittings at the band edges", "method": {"name": "r²SCAN with spin–orbit coupling", "program": "dft", "known_error": "In our tests on 11 semiconductors with no atom heavier than tellurium, r²SCAN's split-off energies were typically 5% under the measured ones (in Carrier and Wei, arXiv:cond-mat/0403409), while its gaps are usually too narrow, and its spin splittings have had only one test against measurement (Sakano et al., arXiv:1205.3005)."}, "notes": ["The bands, and so the gap, were made self-consistent with spin–orbit coupling, with no atom moved.", "The remaining notes are on the crystal's structure and ground state.", "The gap of an oxide of Zn, Cd, In or tetravalent Sn in r²SCAN is often half the real one."], "caution": "Some of these results are doubtful; see the notes after them.", "structure": {"cell": {"a": 3.489, "c": 43.649}, "sites": [["Cd", "3a", 0, 0, 0], ["Cd", "3a", 0, 0, 0.1951], ["Cd", "3a", 0, 0, 0.4025], ["Cd", "3a", 0, 0, 0.5975], ["Zn", "3a", 0, 0, 0.7985], ["O", "3a", 0, 0, 0.0499], ["O", "3a", 0, 0, 0.245], ["O", "3a", 0, 0, 0.4529], ["O", "3a", 0, 0, 0.6475], ["O", "3a", 0, 0, 0.8428]], "relaxed_in": "r²SCAN", "starting_structure": "a calculated one from the Alexandria database"}, "values": {"r²SCAN_gap_without_the_coupling_eV": 0.13, "r²SCAN_gap_with_the_coupling_eV": 0.12, "valence_top_at": "Γ", "conduction_bottom_at": "Γ", "valence_spin_splitting_meV": 5, "valence_spin_splitting_coefficient_α_eV_Å": 0.48, "conduction_spin_splitting_meV": 1, "conduction_spin_splitting_coefficient_α_eV_Å": 0.34}, "measured": ["Measured on Cd0.8Zn0.2O (alloy, Fm-3m): optical gap 2.52 eV (film, Optical gap)."], "ground_state": {"method": "r²SCAN", "program": "dft", "energy_above_hull_meV_per_atom": 110, "magnetic_order": "none"}, "notes_on_the_results": {"notes": ["r²SCAN's gap with the coupling, 0.12 eV, is well under HSE06's with spin–orbit coupling, 1.07, which can make the spin splittings many times too large.", "Without the coupling, neither edge is a threefold level that lies clear of the other bands, so no split-off energy is given.", "Spins at the valence edge: the band's two branches lie 5.0 meV apart. The edge lies 0.005 Å⁻¹ from Γ, where time reversal makes them meet, and 1.3 meV higher than the band there. Near Γ they part by 2αk, with a linear coefficient α of 0.48 eV Å across [0 0 1] and next to nothing along it. The two branches carry next to no spin.", "Spins at the conduction edge: the band's two branches lie within 1 meV of each other. Near Γ they part by 2αk, with a linear coefficient α of 0.34 eV Å across [0 0 1] and next to nothing along it. The spins circle round the point at right angles to k, in Rashba's pattern. Their component along any one axis makes up at most 50% of their squared length, with each direction of k weighted by its splitting squared."]}, "run_times": {"this_property": ["r²SCAN+SOC single point with band energies (10 atoms, 121 k-points, with a search for the band edges): 54 s on 16 vCPUs (AMD EPYC)."]}}